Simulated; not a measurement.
{"formula": "CaCoIrSi2", "space_group": "I-4m2", "property": "phonon-limited electrical resistivity", "method": {"name": "Harmonic phonons and their coupling to the electrons by linear response in PBEsol, with spin–orbit coupling, and then the Boltzmann equation, whose result our own script scales to the converged plasma energy", "program": "dft", "known_error": "In our tests on 16 heavy metals it gave 0.6 to 1.3 times the measured resistivities, and typically 0.85 times."}, "notes": ["Co and Ir are ordered here on sites with like surroundings, over which a real sample may mix them at random. The resistivity is the ordered model's. Scattering by disorder is left out, and can far outweigh the phonons', so the disordered alloy's may be many times higher.", "The mesh of phonons stands for a supercell 11 Å wide. The electrons' smearing of 0.4 eV, with which the phonons were calculated, can hide a weak charge-density wave. For the sums over the Fermi surface, the phonons and their coupling were interpolated onto a much denser mesh.", "The resistivity that is given without an axis is the inverse of the conductivity's mean over directions, the mean free path is a mean too, and the plasma energy a root mean square.", "In our tests on 19 superconductors, which were without spin–orbit coupling, λ in PBEsol missed the value inferred from experiment by a factor of 1.4 on average.", "It's in PBEsol since we don't run r²SCAN's linear response with spin–orbit coupling."], "caution": "Some of these results are doubtful; see the notes after them.", "structure": {"cell": {"a": 3.979, "c": 9.986}, "sites": [["Ca", "2a", 0, 0, 0], ["Co", "2c", 0, 0.5, 0.25], ["Ir", "2d", 0, 0.5, 0.75], ["Si", "4e", 0, 0, 0.3717]], "relaxed_in": "r²SCAN", "starting_structure": "a calculated one from the Open Quantum Materials Database"}, "values": {"resistivity_300K_microohm_cm": 13, "resistivity_by_axis_300K_microohm_cm": {"a": 16, "c": 9.5}, "resistivity_rise_300K_percent_per_K": 0.4, "resistivity_77K_microohm_cm": 1.5, "resistivity_of_8nm_wire_along_best_of_three_axes_300K_microohm_cm": 24, "current_weighted_mean_free_path_300K_nm": 13, "drude_lifetime_300K_fs": 22, "electronic_thermal_conductivity_by_wiedemann_franz_300K_W_per_m_K": 57, "plasma_energy_eV": 4.1, "plasma_energy_by_axis_eV": {"a": 3.8, "c": 4.8}, "root_mean_square_fermi_speed_1e6_m_per_s": 0.55, "states_of_both_spins_at_fermi_level_per_eV_per_atom": 0.33, "electron_phonon_coupling_lambda": 0.2, "transport_electron_phonon_coupling": 0.2, "phonon_energy_below_which_half_of_the_transport_coupling_lies_meV": 23, "phonon_energy_below_which_half_of_the_resistivity_at_77K_lies_meV": 16}, "ground_state": {"method": "r²SCAN", "program": "dft", "energy_above_hull_meV_per_atom": 0, "magnetic_order": "none"}, "notes_on_the_results": {"notes": ["The values aren't for the structure given, but for the one to which it relaxes again in PBEsol without spin–orbit coupling, where its volume is 1.6% smaller.", "In μΩ cm, the resistivity is 1207 times the transport coupling, λ_tr, over the square of the plasma energy in eV, times 0.91 for how fully 300 K excites the phonons, and times 0.99 for the rest: the current favours the states that scatter least, and the bands change within kT of the Fermi level. The rise with temperature and the value at 77 K are by Ziman's formula, which at 77 K lay 10 to 80% above the full Boltzmann equation in our tests.", "The wire is a square one along c, the best of three directions at right angles, whose walls scatter every electron diffusely. Wires in other directions may differ: in our two tests on cubic metals, they gave up to 7% more in NiAl, and about twice as much in ReO₃.", "The mean free path isn't scaled to the converged plasma energy, and its convergence with the mesh for the Fermi surface wasn't checked. With an eighth of the points on the mesh for the Fermi surface, the resistivity comes out within 1%, and the wire's differs by 1%. The full mesh's density of states is within 3% of the converged one. The phonons' own mesh wasn't refined. At q = (0.5, 0, 0.5) in the reciprocal axes of the cell that is given, where a distortion would double the primitive cell, the phonons are merely interpolated, so an instability there could be missed."]}, "run_times": {"this_property": ["PBEsol single point, 2 runs (5 atoms): 6 s (128 k-points) and 23 s (1,125 k-points) on 4 vCPUs (Intel Xeon).", "PBEsol relaxation (5 atoms, 512 k-points, 5 steps): 8 s on 4 vCPUs (Intel Xeon).", "PBEsol+SOC DFPT electron–phonon coupling with its ground state, Boltzmann resistivity and Eliashberg equations (5 atoms, 432 k-points, 16-point q-mesh, 8,192-point fine k- and q-mesh): 1.8 h on 60 vCPUs (Intel Xeon).", "Together these used 108 vCPU-hours."]}}